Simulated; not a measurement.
{"material": "P-6m2 NbN(10-10) on Pm-3m TiTc(110)", "family": "joints between two conductors", "design": {"substrate": "TiTc", "film": "NbN P-6m2", "fit": 1}, "method": "One abrupt interface between two stoichiometric slabs in vacuum, at 0 K, with the film strained to the substrate. Indices are on the axes of each space group's standard setting. Each crystal was relaxed beforehand in r²SCAN+rVV10 in VASP. The learned potential PET-MAD ranked its faces and endings, and with D3 chose the arrangement, and but for magnetic metals and some other magnets set the film's thinning and inner displacements and each slab's far face, which DFT holds as they are. r²SCAN+rVV10 in our DFT code (PAW, 480 eV, dipole correction) relaxed up to 6 Å on each side of the interface, and the same atoms of each slab alone, for up to three pairs of endings. The values are those of the pair with the highest work of separation less the cost of its two cuts, which is the potential's less what the bare slabs gain in DFT.", "check_against_measurements": {"summary": "The works were compared with published values for 30 pairs. The 6 pairs of solid elements, whose values rest on estimated surface energies, were 0.27 J/m² off (root mean square), but the 24 of a metal on a carbide, nitride or boride, mostly measured as liquid drops and then raised by 28% (the median by which the solid metals' calculated surface energies exceed their liquids' measured surface tensions), were 1.3 J/m² too high on average, and their differences hardly beat predicting none (1.15 against 1.26 J/m²). The work functions of 41 faces, nearly all of elements, were 0.31 eV off, and 0.11 eV too low on average. Works between other compounds, and the distance, are unchecked. About a fifth of the library was added after this comparison: most of its magnets, ordered alloys and semimetals, every crystal of over 24 atoms, and those with Pr, Nd or a noble gas.", "properties": {"work of separation": {"bar": "missed, with an error in a change of 1.18 J/m², against a bar of 0.45 and 1.44 for predicting no change", "least_change_taken_as_resolved": "1.45 J/m²"}, "contact potential": {"bar": "missed, with an error in a change of 0.41 eV, against a bar of 0.30 and 0.82 for predicting no change", "least_change_taken_as_resolved": "0.45 eV"}}}, "warnings": ["Nothing tests how far the two crystals would react in time, or whether this interface could be grown. Other faces, endings or oxygen contents can give very different values."], "substrate": {"formula": "TiTc", "space_group": "Pm-3m", "lattice_lengths_A": [3.088, 3.088, 3.088], "face": "(110)", "cells_in_the_ending": 1, "outer_planes_before_relaxing": "TiTc, TiTc at 2.2 Å", "on_the_relaxed_bare_face": "each element's outermost atom lies at a depth of 0.0 Å for Tc and 0.1 Å for Ti", "bare_work_function_eV": 4.64}, "film": {"formula": "NbN", "space_group": "P-6m2", "lattice_lengths_A": [2.948, 2.948, 2.873], "face": "(10-10)", "cells_in_the_ending": 1, "outer_planes_before_relaxing": "N, Nb at 0.9 Å, N at 2.6 Å", "on_the_relaxed_bare_face": "each element's outermost atom lies at a depth of 0.0 Å for N and 0.5 Å for Nb", "note": "The lattice lengths are the unstrained crystal's, and the bare levels the strained film's.", "bare_work_function_eV": 5.38}, "fit": "3 cells of NbN(10-10) on 2 of TiTc(110), with [1-210] along [001], in 27.0 Å² and 54 atoms; the film is strained by +4.8% and +1.4% in the plane and −1.6% along its normal", "values": {"work_of_separation_J_per_m2": 4.4, "shortest_distance_across_A": 1.95, "contact_potential_eV": 0.74}, "standard_errors": {}, "definitions": {"work_of_separation_J_per_m2": "The energy to part the interface into two relaxed slabs, with the film still strained.", "shortest_distance_across_A": "The shortest distance between an atom of the substrate and one of the film.", "contact_potential_eV": "The film's work function less the substrate's, on the bare faces that join."}, "search": ["the learned potential PET-MAD, with D3's dispersion, relaxed 32 placings, and has a work of separation of 4.87 J/m² for this one", "TiTc ends, before relaxing and in one cell of its face, in TiTc, TiTc at 2.2 Å", "NbN ends, before relaxing and in one cell of its face, in N, Nb at 0.9 Å, N at 2.6 Å"], "other_endings": [], "bonding": "shortest distance across 1.95 Å (N–Tc, the film's atom first); contacts within 1.17 times their covalent radii and 0.7 Å of both atoms' shortest: N–Tc 11.1 per nm² at 1.95–2.22 Å, N–Ti 14.8 per nm² at 2.40 Å, Nb–Ti 7.4 per nm² at 2.80 Å, Nb–Tc 7.4 per nm² at 2.88 Å", "structure": {"cell_A": [[3.088, 0.0, 0.0], [0.0, 8.734, 0.0], [0.0, 0.0, 38.4]], "symbols": "Ti Tc Ti Tc Ti Tc Ti Tc Ti Tc Ti Tc Ti Tc Ti Tc Ti Tc Ti Tc Ti Tc Ti Tc Nb N Nb N Nb N Nb N Nb N Nb N Nb N Nb N Nb N Nb N Nb N Nb N Nb N Nb N Nb N", "substrate_atoms": 24, "positions_from_the_learned_potential_A": [[0.0, 2.18, 7.58], [1.55, 8.73, 7.52], [0.0, 8.73, 9.66], [1.55, 2.18, 9.64], [3.09, 2.18, 11.82], [1.54, 8.73, 11.82], [3.09, 0.0, 14.0], [1.54, 2.18, 14.0], [3.09, 2.18, 16.14], [1.55, 8.72, 16.2], [0.01, 0.06, 18.29], [1.55, 2.19, 18.36], [0.0, 6.55, 7.58], [1.55, 4.37, 7.52], [0.0, 4.37, 9.66], [1.55, 6.55, 9.64], [3.09, 6.55, 11.82], [1.54, 4.37, 11.82], [0.0, 4.36, 14.0], [1.55, 6.55, 13.99], [0.0, 6.55, 16.13], [1.55, 4.39, 16.2], [0.01, 4.31, 18.28], [1.55, 6.55, 18.44], [3.09, 5.1, 30.88], [1.54, 6.55, 30.16], [1.54, 5.09, 28.46], [0.0, 6.55, 27.61], [0.0, 5.09, 25.94], [1.55, 6.55, 25.1], [1.55, 5.08, 23.43], [0.0, 6.55, 22.66], [0.0, 5.12, 20.94], [1.55, 6.55, 20.4], [3.09, 8.01, 30.88], [1.54, 0.73, 30.16], [1.54, 8.01, 28.46], [0.0, 0.73, 27.61], [0.0, 8.0, 25.94], [1.55, 0.73, 25.1], [1.55, 8.01, 23.43], [0.0, 0.74, 22.56], [0.0, 7.98, 20.94], [1.55, 0.68, 19.98], [3.09, 2.18, 30.88], [1.54, 3.64, 30.16], [1.54, 2.18, 28.46], [0.0, 3.64, 27.61], [0.0, 2.18, 25.94], [1.55, 3.64, 25.1], [1.55, 2.18, 23.39], [0.0, 3.62, 22.56], [0.0, 2.18, 20.77], [1.55, 3.68, 19.99]], "relaxed_positions_A": [[0.0, 2.18, 7.58], [1.55, 8.73, 7.52], [0.0, 8.73, 9.66], [1.55, 2.18, 9.64], [3.09, 2.18, 11.82], [1.54, 8.73, 11.82], [3.09, -0.01, 13.98], [1.54, 2.18, 13.98], [3.09, 2.18, 16.13], [1.54, 8.72, 16.19], [0.0, 0.07, 18.27], [1.55, 2.18, 18.37], [0.0, 6.55, 7.58], [1.55, 4.37, 7.52], [0.0, 4.37, 9.66], [1.55, 6.55, 9.64], [3.09, 6.55, 11.82], [1.54, 4.37, 11.82], [-0.0, 4.37, 13.98], [1.54, 6.55, 13.99], [0.0, 6.55, 16.15], [1.54, 4.38, 16.19], [0.0, 4.29, 18.27], [1.55, 6.55, 18.47], [3.08, 5.1, 30.87], [1.54, 6.55, 30.15], [1.54, 5.09, 28.44], [-0.0, 6.55, 27.6], [-0.0, 5.09, 25.92], [1.55, 6.55, 25.09], [1.55, 5.09, 23.43], [0.0, 6.55, 22.66], [0.0, 5.13, 20.94], [1.55, 6.55, 20.42], [3.08, 8.01, 30.87], [1.54, 0.73, 30.15], [1.54, 8.01, 28.44], [-0.0, 0.73, 27.6], [-0.0, 8.01, 25.92], [1.55, 0.73, 25.09], [1.55, 8.01, 23.43], [0.0, 0.74, 22.54], [0.0, 7.97, 20.94], [1.55, 0.68, 20.0], [3.08, 2.19, 30.87], [1.54, 3.64, 30.15], [1.54, 2.18, 28.44], [-0.0, 3.64, 27.6], [-0.0, 2.18, 25.92], [1.55, 3.64, 25.09], [1.55, 2.18, 23.38], [0.0, 3.62, 22.54], [0.0, 2.18, 20.79], [1.55, 3.68, 20.0]], "largest_force_eV_per_A": 0.031}, "run_times": ["structure search with the learned potential PET-MAD and D3 (54 atoms): 80 s on 16 vCPUs (Intel Xeon).", "r²SCAN+rVV10 relaxation of a slab in our DFT code, 3 runs (24 to 54 atoms): 47 to 139 s each on 16 vCPUs (Intel Xeon).", "r²SCAN+rVV10 single point of a slab in our DFT code, 3 runs (24 to 54 atoms): 26 to 105 s each on 16 vCPUs (Intel Xeon)."]}